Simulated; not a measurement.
{"formula": "C13H12S2", "space_group": "P2_12_12", "property": "Bader charges", "method": {"name": "r²SCAN+rVV10, with Bader's analysis of the density", "program": "our DFT code", "known_error": "In our tests on over 100 crystals, our DFT code's and VASP's mean charges of an element differed by 0.01 e in the median, and by about 0.3 e at most, in perchlorates, where our DFT code's match a calculation with all the electrons."}, "notes": ["Sites are numbered by element in the order of the structure's list, and are given only where an element's atoms differ by 0.05 e or more.", "A Bader charge is not an oxidation state: in a salt it's usually smaller, and in an alloy it also counts how the atoms share the space.", "Our own script averages the atoms' charges, and gives any maximum of the density on a bond between two like atoms of a non-metal or metalloid to those atoms.", "The remaining notes are on the crystal's structure and ground state.", "In a crystal of molecules, the gap in r²SCAN+rVV10 was typically 35 to 45% narrower than by G₀W₀ in our tests."], "values": {"mean_charges_e": {"C": -0.07, "H": 0.06, "S": 0.1}, "charges_of_unlike_sites_e": {"C1": -0.21, "C2": -0.04, "C3": -0.02, "C4": -0.03, "C5": -0.2, "C6": -0.03, "C7": -0.03, "H1": 0.1, "H2": 0.05, "H3": 0.05, "H4": 0.04, "H5": 0.05, "H6": 0.06}, "mean_basin_volumes_Å3": {"C": 10.8, "H": 6.3, "S": 24.9}}, "structure": {"cell": {"a": 10.127, "b": 12.029, "c": 4.377}, "sites": [["C", "2a", 0, 0, 0.2335], ["C", "4c", 0.0086, 0.3356, 0.805], ["C", "4c", 0.0161, 0.2301, 0.9348], ["C", "4c", 0.1043, 0.3719, 0.601], ["C", "4c", 0.1213, 0.1602, 0.8614], ["C", "4c", 0.2092, 0.302, 0.5273], ["C", "4c", 0.218, 0.1971, 0.6561], ["H", "4c", 0.0228, 0.9299, 0.3826], ["H", "4c", 0.0595, 0.7952, 0.095], ["H", "4c", 0.0734, 0.6107, 0.8665], ["H", "4c", 0.0983, 0.4536, 0.4977], ["H", "4c", 0.2003, 0.643, 0.4033], ["H", "4c", 0.2164, 0.8291, 0.6346], ["S", "4c", 0.1481, 0.0271, 0.0169]], "relaxed_in": "r²SCAN+rVV10", "starting_structure": "a measured one from the Crystallography Open Database"}, "ground_state": {"method": "r²SCAN+rVV10", "program": "our DFT code", "energy_above_hull_meV_per_atom": 150, "magnetic_order": "none"}, "notes_on_the_results": {"notes": ["The remaining notes are on the crystal's structure and ground state.", "Its volume ends 6% smaller than in the measured structure from which it began. The calculation leaves out thermal and zero-point expansion."]}, "run_times": {"this_property": ["Our DFT code, r²SCAN+rVV10 single point with Bader charges (54 atoms, 84 k-points): 23 s on 16 vCPUs (AMD EPYC)."]}}